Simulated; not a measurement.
{"step": "Hf(CH3O)(MeCp)2(CH3)* + H* → Hf(MeCp)2(CH3)* + CH3OH*", "abbreviations": {"MeCp": "methylcyclopentadienyl, C6H7"}, "face": "HfN(100)", "about": "Part of a network of reactions for the thermal atomic layer deposition of HfN on itself. The slab was cut from the crystal at rev-vdW-DF2's lattice (a = 4.529 Å), and is 6.9 Å thick, with its lowest 50% of atoms held and Hf and N outermost. In rev-vdW-DF2 it had the lowest surface energy of 6 endings with the film's own formula, of 6 low-index faces that aren't polar, each in its smallest cell. In rev-vdW-DF2's tests of this slab with Cl, CO and an adatom, a finer k-mesh than the energies' moved an energy of adsorption by up to 0.02 eV (1.1%), a wider cell (where the site was the same) by 0.01 eV (0.6%), and more held layers by 0.07 eV (3.0%), where the percentages are of those energies' mean size. Its low work function can bring the program's warning of density in the vacuum, but 7.5 Å more vacuum moved the energies of NH₃, NH₂ and Br by at most 0.001 eV (0.1% of their binding). Vibrations are taken on a rigid slab, so by the reduced mass the stretch of a bond to one of its N, other than H's, can be a quarter or more too low.", "method": "Plane-wave PAW DFT in our DFT code. rev-vdW-DF2 made the structures and vibrations, from starts that learned potentials proposed, and r²SCAN+rVV10, optB88-vdW and RPBE are single points on those structures. optB88-vdW is close kin to rev-vdW-DF2, so their agreement shows little, and RPBE has no dispersion, so it binds large fragments too weakly. A star marks what is adsorbed. Each fragment is alone in its cell on a clean face, where a film that grows is crowded and rough. Energies are electronic, with no zero-point energy unless they say so. The slab is Hf60N60, with its lowest 60 atoms held, in a cell of 1.54 nm² by 27.5 Å, with a dipole correction. Its k-mesh is 2×2 shifted for structures and 3×3 shifted for energies, which are extrapolated from a Gaussian smearing of 0.2 eV. Each energy had a search for lower electronic states. rev-vdW-DF2's also tested for a magnet, and the other methods have spin only where it found one. Wavenumbers are with the slab held still, so by the reduced mass the stretch of a bond to one of its atoms is too low, by up to about half where that atom is much the lighter. Reactants and products are each at their lowest found, and apart, from runs that aren't among those timed here. For a metal complex that any cycle doses, a whole silane, H2, O2, O3 and N2O, that is only among the forms in which it lands from the gas. Atoms count as bonded within 1.22 times the sum of their covalent radii plus 0.1 Å, and hollows of different stacking aren't told apart.", "search": "The learned potential PET-MAD began 18 scans and 40 guesses with the bonds half made, and refined the lowest, which it also tried at 24 other places. Another learned potential climbed from 32 copies of the lowest tops. A second search began from a low pose of Hf(CH3O)(MeCp)2(CH3)* that DFT had relaxed. DFT tried 5 of the lowest paths, and a lower one may exist. Moves between sites and conformers are taken to be faster than the step. One calculator jumped between all these structures, which is the likely cause of any warning on its trajectory's energy.", "known_errors": ["Against 15 barriers of small molecules on Ru, Rh, Ir and NiAl, derived from measurements (three are those of functionals that match molecular beams, one of them RPBE), the mean absolute error was 0.41 eV (46% of the mean size) in rev-vdW-DF2, 0.50 (55%) in r²SCAN+rVV10, 0.35 (39%) in optB88-vdW and 0.16 (18%) in RPBE. On average rev-vdW-DF2 put the 7 from the gas 0.56 eV (77%) too low, the 5 splittings on the surface 0.29 eV (31%) too low and the 3 recombinations 0.28 eV (22%) too high. In rev-vdW-DF2, 29 differences between them of over 0.2 eV (0.87 on average) were 58% off, and 86% had the right sign. So rev-vdW-DF2 missed our pass mark (0.2 eV and 25%, with differences under 50% off and 85% right in sign). RPBE met it. Trends between faces are barely tested. No measured case had a halogen, a precursor or a large ligand, or was on Mo or a silicide.", "In all 26 whole reactions that were checked against tabulated enthalpies (of metal halides, carbonyls and RuO₄), all four methods put the way from the gaseous precursor to the film too far uphill, by a mean 1.6 to 1.9 eV a molecule (47% to 57% of the mean size). Their spread doesn't show this error, and how it's shared among the steps is unknown.", "A random 162 steps were searched again on PET-MAD alone, about three times as hard and from another seed. In rev-vdW-DF2 its top was over 0.1 eV lower (about 14% of a typical barrier) in 24, and that much higher in 11. Only 10 of the lower ones were converged saddles that lead to the products, and those were at most 0.5 eV lower.", "As a test of the program alone, VASP made r²SCAN+rVV10 single points on the same structures for 1099 steps of smaller fragments without spin. Its barriers differed from our DFT code's by a mean 0.004 eV (0.6% of their mean size), and by at most 0.03."], "outcome": "The top is a saddle that was converged on DFT's forces, with a negative curvature along its mode. DFT relaxations from its two sides gave the structures before and after it. Those could stop at 0.05 eV/Å, so either may be a shelf and no true minimum.", "top_above_the_reactants_eV": {"rev-vdW-DF2": 2.64, "r²SCAN+rVV10": 2.99, "optB88-vdW": 2.87, "RPBE": 2.98, "range": "0.35 eV, 12% of their mean size (0.35 eV without RPBE)"}, "reaction_energy_eV": {"r²SCAN+rVV10": 1.89, "optB88-vdW": 1.83, "RPBE": 1.72, "signs": "agree"}, "rates": {"about": "By transition-state theory, at kT/h over the highest in free energy of the top and the two sides, with no tunnelling, diffusion or count of equivalent paths. Where two fragments meet, a constant is per site, and is to be multiplied by both coverages. The adsorbate's atoms vibrate harmonically on a rigid slab, with imaginary modes and those under 50 cm⁻¹ raised to that, which understates the entropy of what is loosely bound.", "°C": [200, 300, 400], "forward": {"rev-vdW-DF2_zero_point_change_to_the_top_eV": 0.08, "rev-vdW-DF2_prefactor_over_the_top_at_300_°C_per_s": "2.7e+12", "log10_rate_constant_per_s": {"rev-vdW-DF2": [-16.5, -11.5, -8.0], "r²SCAN+rVV10": [-20.3, -14.6, -10.6], "optB88-vdW": [-19.0, -13.6, -9.7], "RPBE": [-20.2, -14.5, -10.5], "range": [3.8, 3.1, 2.6], "range_without_RPBE": [3.8, 3.1, 2.6]}}, "backward": {"rev-vdW-DF2_zero_point_change_to_the_top_eV": -0.12, "rev-vdW-DF2_prefactor_over_the_top_at_300_°C_per_s": "2.4e+12", "log10_rate_constant_per_s": {"rev-vdW-DF2": [2.7, 4.4, 5.6], "r²SCAN+rVV10": [1.9, 3.7, 5.0], "optB88-vdW": [2.5, 4.3, 5.5], "RPBE": [0.2, 2.4, 3.9], "range": [2.5, 2.0, 1.7], "range_without_RPBE": [0.8, 0.7, 0.6]}}}, "in_rev-vdW-DF2": {"apart": {"Hf(CH3O)(MeCp)2(CH3)*": "Hf to 4 Hf and 1 N; C to 1 Hf (×3); H to 1 Hf; O to 1 Hf", "H*": "H to 1 Hf", "Hf(MeCp)2(CH3)*": "Hf to 4 Hf and 1 N; C to 1 Hf (×3); H to 1 Hf (×2)", "CH3OH*": "O to 1 Hf"}, "along_the_path": {"before": {"eV_against_the_top_on_the_structures_mesh": -1.16, "parting_Hf1–O36_Å": 2.19, "forming_O36–H37_Å": 2.41, "bonded": "Hf to 4 Hf and 1 N; C to 1 Hf (×3); O to 1 Hf; H to 1 N"}, "top": {"eV_against_the_top_on_the_structures_mesh": 0.0, "parting_Hf1–O36_Å": 2.78, "forming_O36–H37_Å": 1.17, "bonded": "Hf to 4 Hf and 1 N; C to 1 Hf (×3); H to 1 Hf (×3); O to 1 Hf"}, "after": {"eV_against_the_top_on_the_structures_mesh": -0.13, "parting_Hf1–O36_Å": 3.25, "forming_O36–H37_Å": 0.99, "bonded": "Hf to 4 Hf and 1 N; C to 1 Hf (×3); H to 1 Hf (×3); O to 1 Hf"}}, "at_the_top": {"bonds_to_the_slab_Å": {"Hf1–N(s)": [2.21], "Hf1–Hf(s)": [3.2, 3.31, 3.48, 3.57], "C2–Hf(s)": [2.48], "C11–Hf(s)": [2.74], "H12–Hf(s)": [2.33], "C26–Hf(s)": [2.67], "H27–Hf(s)": [2.23], "O36–Hf(s)": [2.29], "H37–Hf(s)": [2.26]}, "own_bonds_Å": {"Hf1–C2": 2.35, "Hf1–C10": 2.76, "C6–C10": 1.49, "Hf1–C11": 2.69, "C10–C11": 1.43, "Hf1–C13": 2.56, "C11–C13": 1.43, "Hf1–C15": 2.5, "C13–C15": 1.41, "Hf1–C17": 2.62, "C10–C17": 1.41, "C15–C17": 1.43, "C19–C23": 1.5, "Hf1–C24": 2.73, "C23–C24": 1.4, "Hf1–C26": 2.48, "C24–C26": 1.44, "Hf1–C28": 2.61, "C26–C28": 1.43, "Hf1–C30": 2.86, "C23–C30": 1.42, "C28–C30": 1.4, "C32–O36": 1.42, "O36–H37": 1.17}, "bader_charge_e": -0.14, "bader_charges_e": {"Hf1": 1.96, "C2": -0.58, "C6": 0.03, "C10": -0.06, "C11": -0.28, "C13": -0.16, "C15": -0.17, "C17": -0.15, "C19": 0.04, "C23": -0.06, "C24": -0.12, "C26": -0.37, "C28": -0.13, "C30": -0.11, "C32": 0.49, "O36": -1.19}, "work_function_eV": {"clean": 2.87, "with_it": 2.39}, "d_band_centre_of_the_bonded_atoms_when_clean_eV": 1.44, "largest_move_of_a_slab_atom_Å": 0.22, "wavenumbers_cm-1": "825i 51 55 67 73 77 87 95 111 116 128 131 135 139 163 169 185 190 209 226 230 251 276 303 310 319 325 335 340 350 374 442 466 583 590 595 597 630 635 640 765 773 781 821 833 835 841 869 879 913 938 942 958 963 999 1001 1012 1012 1017 1031 1046 1054 1066 1098 1124 1159 1206 1211 1213 1228 1234 1325 1345 1353 1360 1366 1383 1387 1396 1400 1404 1404 1421 1431 1432 1436 1442 1452 1481 1500 1554 2826 2845 2856 2913 2932 2936 2943 2948 2962 2976 2979 3008 3009 3016 3101 3123 3133 3133 3149 3165", "structure_Å": "Hf1 0.00 0.00 2.41; C2 -2.18 0.88 2.43; H3 -2.43 1.91 2.08; H4 -3.04 0.24 2.16; H5 -2.23 0.99 3.52; C6 -3.21 -1.75 3.75; H7 -3.57 -0.88 4.32; H8 -3.55 -2.66 4.28; H9 -3.70 -1.74 2.76; C10 -1.73 -1.77 3.63; C11 -0.99 -2.49 2.64; H12 -1.47 -3.22 1.97; C13 0.39 -2.46 3.00; H14 1.18 -2.99 2.47; C15 0.51 -1.69 4.18; H16 1.43 -1.50 4.72; C17 -0.79 -1.26 4.56; H18 -1.05 -0.67 5.43; C19 1.62 0.77 6.09; H20 0.86 0.09 6.51; H21 2.57 0.22 6.02; H22 1.76 1.58 6.83; C23 1.22 1.34 4.77; C24 2.01 1.40 3.61; H25 3.04 1.06 3.53; C26 1.29 2.11 2.58; H27 1.83 2.75 1.85; C28 0.04 2.50 3.16; H29 -0.71 3.10 2.67; C30 -0.02 1.98 4.47; H31 -0.86 2.07 5.15; C32 3.61 -1.42 2.88; H33 4.63 -1.24 2.49; H34 3.47 -2.52 2.93; H35 3.55 -1.00 3.90; O36 2.62 -0.84 2.04; H37 3.05 -0.02 1.33; Hf(s) -1.85 0.95 -0.03; Hf(s) 1.28 1.78 -0.07; Hf(s) -1.06 -2.19 -0.08; Hf(s) 2.08 -1.49 -0.09; N(s) 0.15 -0.23 0.22"}}, "notes": ["Whatever has over nine atoms other than H is in a wider cell than the rest. Each energy is taken against its own cell's clean slab."], "run_times": ["a search for a fragment's poses with the learned potential PET-MAD (156 atoms): 1,834 s on 16 vCPUs (AMD EPYC).", "a search for a step's saddles with the learned potential PET-MAD, 2 runs (157 atoms): 4,148 to 4,378 s each on 16 vCPUs (AMD EPYC).", "rev-vdW-DF2 search for a saddle and its ends in our DFT code, with the learned potential PET-MAD choosing the steps, 4 runs (157 atoms): 2,036 to 26,376 s each on 16 vCPUs (AMD EPYC).", "rev-vdW-DF2 relaxation of a slab in our DFT code (120 atoms): 125 s on 16 vCPUs (AMD EPYC).", "a run of our DFT code that needed more memory, 2 runs (120 to 157 atoms): 345 to 487 s each on 16 vCPUs (AMD EPYC, Intel Xeon).", "rev-vdW-DF2 single point on a slab in our DFT code, with a search for lower electronic states, 2 runs (120 to 157 atoms): 654 to 1,102 s each on 32 vCPUs (AMD EPYC, Intel Xeon).", "r²SCAN+rVV10 single point on a slab in our DFT code, with a search for lower electronic states, 2 runs (120 to 157 atoms): 994 to 2,180 s each on 16 vCPUs (Intel Xeon).", "optB88-vdW single point on a slab in our DFT code, with a search for lower electronic states, 2 runs (120 to 157 atoms): 323 to 1,612 s each on 16 vCPUs (Intel Xeon).", "RPBE single point on a slab in our DFT code, with a search for lower electronic states, 2 runs (120 to 157 atoms): 226 to 649 s each on 16 vCPUs (Intel Xeon).", "rev-vdW-DF2 single point on a slab in our DFT code, with a search for lower electronic states (120 atoms): 122 s on 16 vCPUs (AMD EPYC).", "searches for saddles and their ends with a learned potential, and not DFT (157 atoms): 14 s on one shared H100.", "rev-vdW-DF2 relaxation of a held top in our DFT code, with the learned potential PET-MAD choosing the steps (157 atoms): 1,426 s on 16 vCPUs (Intel Xeon).", "rev-vdW-DF2 force constants of an adsorbate by finite differences in our DFT code, 7 runs (157 atoms): 1,923 to 8,382 s each on 16 vCPUs (Intel Xeon)."]}